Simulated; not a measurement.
{"formula": "Cu2SiSe2.688S0.312", "space_group": "Cc", "property": "random alloy", "of": {"alloy": "Cu2Si(Se1-xSx)3", "x": 0.104}, "method": {"name": "r²SCAN on a special quasirandom cell of 96 atoms, at 0 K and without the entropy of mixing; the gap is HSE06's without spin–orbit coupling, self-consistent on one k-point, plus what a dense mesh adds in the end members, and with degenerate band edges averaged", "program": "The DFT code, and icet 4.0 for the arrangement", "known_error": "In our tests on 80 compounds of Cu or Ag, HSE06 missed the measured gap by 0.35 eV on average, and was usually too narrow; in 15 alloys, mostly of tetrahedral semiconductors, its bowing was 0.2 eV off on average."}, "notes": ["The gap with spin–orbit coupling is HSE06's, less the 0.02 eV that the coupling takes from the end members' gaps in r²SCAN, in proportion.", "The distances are means over each shared site's 4 nearest atoms.", "S could take 3 kinds of site, and which it prefers wasn't sought.", "The formation energy is relative to fcc Cu, diamond Si, trigonal Se and orthorhombic S₈.", "Coordinates of k are in the reciprocal axes of the conventional cell."], "structure": {"cell": {"a": 6.639, "b": 11.66, "c": 6.637, "beta": 108.46}, "sites": [["Cu", "4a", 0, 0.0875, 0], ["Cu", "4a", 0.0071, 0.2553, 0.499], ["Si", "4a", 0.0244, 0.4153, 0.0213], [{"Se": 0.896, "S": 0.104}, "4a", 0.3811, 0.4152, 0.1203], [{"Se": 0.896, "S": 0.104}, "4a", 0.3867, 0.0784, 0.1423], [{"Se": 0.896, "S": 0.104}, "4a", 0.3856, 0.2411, 0.623]], "relaxed_in": "r²SCAN", "starting_structure": "one between the relaxed Cu2SiSe3 and Cu2SiS3, both begun in the structure of Cu2SiSe3, which is a calculated one from the Materials Project"}, "values": {"band_gap_eV": 1.49, "band_gap_with_spin_orbit_eV": 1.47, "gap_type": "direct", "valence_top_at": "Γ", "conduction_bottom_at": "Γ", "gaps_to_the_conduction_edge_at_other_points_eV": {"zone-boundary point k = (0, 1, 0)": 1.8}, "bowing_at_this_x_eV": 0.27, "end_members_gaps_in_this_structure_eV": {"Cu2SiSe3": 1.4, "Cu2SiS3": 2.46}, "mixing_energy_meV_per_atom": 3.8, "interaction_parameter_eV_per_shared_site": 0.081, "formation_energy_eV_per_atom": -0.371, "density_g_per_cm3": 5.14, "volume_Å3_per_atom": 20.31, "volume_above_vegards_law_percent": 0.0, "mean_nearest_neighbour_distances_Å": {"Cu–Se": 2.41, "Cu–S": 2.29, "Si–Se": 2.32, "Si–S": 2.21}}, "ground_state": {"method": "r²SCAN", "program": "dft", "energy_above_hull_meV_per_atom": 22}, "notes_on_the_results": {"notes": ["Among measured and predicted phases the hull is of Cu3SiSe4 (I-42m), Cu2SiSeS2 (Cc), SiSe2 (P2_1/c) and Cu4Si (P2_13), and lies 18 meV per atom below the end members in this structure, from which the mixing energy is taken.", "The structure is the supercell's average, in Cu2SiSe3's symmetry, and the atoms lie up to 0.20 Å from its sites. A learned potential took the relaxation's first steps, and DFT finished it.", "The SiSe₂ on the hull lies 9 meV per atom below a measured form, which is in space group Ibam (COD 2107125)."]}, "run_times": {"this_property": ["r²SCAN single point, 3 runs (12 atoms): from 42 s (180 k-points) to 62 s (192 k-points) on 4 vCPUs (Intel Xeon), summing to 2.5 min.", "r²SCAN relaxation (12 atoms, 80 k-points, 4 steps): 22 s on 4 vCPUs (AMD EPYC 9R45).", "r²SCAN single point with band energies, 2 runs (12 atoms, 96 k-points): 18 s (bands at 5 k-points) and 78 s (bands at 150 k-points) on 4 vCPUs.", "The learned potential PET-MAD, first guess at the structure, which DFT may not use (12 atoms): 15 s on 4 vCPUs (Intel Xeon).", "r²SCAN single point, 4 runs (12 atoms): from 15 s to 31 s (both of those: 64 k-points) on 4 vCPUs (AMD EPYC), summing to 89 s.", "r²SCAN relaxation (12 atoms, 45 k-points, 5 steps): 20 s on 4 vCPUs (AMD EPYC).", "r²SCAN relaxation (96 atoms, 2×2×2 k-mesh, 4 steps): 2.1 min on 16 vCPUs (AMD EPYC).", "r²SCAN single point with band energies, 2 runs: 12 s (12 atoms, 45 k-points, bands at 118 k-points) and 47 s (96 atoms, 1 k-point, bands at 4 k-points) on 16 vCPUs (AMD EPYC).", "r²SCAN single point with band energies, 3 runs (12 atoms): from 7 s (8 k-points, bands at 5 k-points) to 15 s (45 k-points, bands at 22 k-points) on 4 vCPUs (AMD EPYC), summing to 33 s.", "The learned potential PET-MAD, relaxations of the shaken end members, with the choice of their supercell (96 atoms): 79 s on 4 vCPUs (AMD EPYC).", "HSE06 single point with band energies, 4 runs (12 atoms, bands at 5 k-points): from 21 s (8 k-points) to 61 s (4×4×4 k-mesh) on 16 vCPUs (AMD EPYC), summing to 2.5 min.", "icet and the learned potential PET-MAD, search for a special quasirandom structure, and its relaxation to start DFT from (96 atoms): 62 s on 4 vCPUs (Intel Xeon).", "r²SCAN+SOC single point with band energies, 2 runs (12 atoms, 8 k-points, bands at 5 k-points): 20 to 34 s each on 4 vCPUs (AMD EPYC).", "HSE06 single point with unfolded bands (96 atoms, 1 k-point, bands at 3 k-points): 36 min on 32 vCPUs (AMD EPYC).", "Together these used 21 vCPU-hours.", "Its runs, timed or not, include those on its pure end members."]}}